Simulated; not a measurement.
{"molecule": "MoEt", "what": "The cross section and rate for the ionisation of ethylmolybdenum by electrons, with its polarisability, in the gas", "formula": "C2H5Mo", "ligands": {"Et": "ethyl"}, "about": "Each species is calculated as one molecule in vacuum, in its lowest form found. Molecules are chosen to fill series, and some have never been made.", "series": ["The ions of MEt, in the gas", "The ions of MoX, in the gas", "The ions of MoOₙEt, in the gas", "The ions of MoEtClₙ, in the gas"], "method": {"structure": "The lowest form found of the neutral, a sextet, from starts that the learned potential OrbMol-v2 proposed. It was relaxed in ωB97X-D3(BJ), in PySCF.", "cross_section": "The binary-encounter-Bethe (BEB) model of Kim and Rudd (Phys. Rev. A 50, 3954), a formula with no fitted constant, on the binding and kinetic energies of Hartree–Fock orbitals from PySCF 2.15.1. Those are in def2-TZVP. The level with the largest share (98%) of the orbital that ωB97X-D3(BJ)'s ion lacks is moved to ωB97M-V's vertical ionisation energy, as is any that lies above that, and the others keep Hartree–Fock's energies, which are often too deep. The rates depend strongly on those levels, so they're rougher than the peak. It's the total over all the ions that a collision gives, but leaves out excitation followed by autoionisation. Orbitals of like energies are listed together. Atoms beyond Ne have that basis uncontracted, and SBKJC core potentials, after Huo and Kim (Chem. Phys. Lett. 319, 576). Ionisation from those cores is left out.", "on_G₀W₀'s_levels": "The same sum, on ωB97X-D3(BJ)'s orbitals in that basis, with their binding energies from PySCF's G₀W₀ (density-fitted, by analytic continuation), and with no level moved. Each estimates a band of the photoelectron spectrum, without spin–orbit coupling, though beyond about 20 eV a real band often breaks up into satellites. Levels that DFT puts deeper than 40 eV only keep DFT's energies, and are marked so. A level's make-up is Löwdin's, in the free atoms' orbitals. Each spin has levels of its own, which only roughly stand for the ion's multiplets.", "dipole_and_polarisability": "ωB97M-V without its VV10 term, in PySCF, with all electrons in x2c-TZVPPall and diffuse functions. The polarisability is the electronic part alone, from the dipole in small static fields."}, "checks_against_measurements": ["On 1 measured peak cross section of a transition metal's compound, BEB on Hartree–Fock's levels is off by 0.30 Å² (2.0%), but that is too few to judge. BEB on G₀W₀'s levels is off by 9.7%.", "The rates, and the cross sections away from the peak, aren't checked.", "On 23 measured first photoelectron bands of transition metals' compounds (mostly closed shells), G₀W₀ is off by a mean of 0.25 eV (2.6%) and at most 0.7 eV, which passes the limit of 5% that was set beforehand. Their deeper levels aren't checked.", "On 16 measured polarisabilities (of hydrides, halides, three metallocenes and OsO4), ωB97M-V is off by a mean of 0.31 Å³ (3.6%), which passes the limit of 6% that was set beforehand, as do its trends. It had no case like this one, so this counts as unchecked."], "vertical_ionisation_energy_eV": {"ωB97M-V": 6.97, "PBE0-D3(BJ)": 7.15, "r²SCAN-D4": 7.35, "B2GP-PLYP-D3(BJ)": 7.08, "CCSD(T)": 7.18}, "Hartree–Fock_orbitals_[binding_eV,kinetic_eV,electrons]": [[7.0, 15.8, 1, "moved to the ionisation energy"], [9.6, 51.6, 2], [9.7, 34.6, 1], [9.7, 40.8, 1], [9.8, 50.9, 2], [12.8, 27.9, 2], [13.3, 31.7, 2], [15.1, 25.6, 2], [15.8, 23.9, 2], [21.8, 33.6, 2], [26.8, 34.6, 2], [44.4, 50.8, 3], [52.1, 49.1, 3], [76.5, 33.1, 1], [82.4, 32.1, 1], [304.5, 435.9, 4]], "BEB_cross_section_Å²": {"8 eV": 0.248, "10 eV": 0.811, "12 eV": 1.88, "15 eV": 3.52, "20 eV": 6.24, "30 eV": 9.55, "50 eV": 11.8, "70 eV": 12.1, "100 eV": 11.5, "200 eV": 8.95, "500 eV": 5.19, "1000 eV": 3.13}, "its_peak": {"eV": 66, "Å²": 12.1}, "BEB_rate_coefficient_for_Maxwellian_electrons_m³_per_s": {"kT = 2 eV": {"value": 1.1e-15, "with_the_methods'_highest_and_lowest_ionisation_energies": [9e-16, 1.1e-15]}, "kT = 3 eV": {"value": 5.6e-15, "with_the_methods'_highest_and_lowest_ionisation_energies": [5.1e-15, 5.6e-15]}, "kT = 5 eV": {"value": 2.6e-14, "with_the_methods'_highest_and_lowest_ionisation_energies": [2.5e-14, 2.6e-14]}, "kT = 10 eV": {"value": 1.1e-13, "with_the_methods'_highest_and_lowest_ionisation_energies": [1e-13, 1.1e-13]}}, "on_G₀W₀'s_levels": {"G₀W₀_levels_[binding_eV,kinetic_eV,electrons,make-up]": [[7.3, 19.1, 1, "68% Mo 5s, 20% Mo 4d"], [7.9, 51.2, 2, "94% Mo 4d"], [8.2, 50.5, 2, "99% Mo 4d"], [8.8, 35.3, 1, "63% C 2p"], [9.3, 39.6, 1, "47% C 2p, 39% Mo 4d"], [12.1, 28.2, 2, "50% C 2p, 46% H 1s"], [12.4, 32.2, 2, "74% C 2p, 20% H 1s"], [14.1, 26.0, 2, "64% C 2p, 29% H 1s"], [14.7, 24.3, 2, "64% C 2p, 31% H 1s"], [19.4, 34.5, 2, "38% C 2s, 37% H 1s"], [23.3, 35.4, 2, "60% C 2s, 30% H 1s"], [41.5, 50.5, 3, "99% Mo 4p", "DFT's"], [45.0, 49.7, 3, "99% Mo 4p", "DFT's"], [69.0, 33.1, 1, "99% Mo 4s", "DFT's"], [71.8, 32.9, 1, "99% Mo 4s", "DFT's"], [278.6, 435.5, 4, "99% C 1s", "DFT's"]], "BEB_cross_section_Å²": {"8 eV": 0.158, "10 eV": 1.34, "12 eV": 2.61, "15 eV": 4.69, "20 eV": 7.78, "30 eV": 11.5, "50 eV": 13.8, "70 eV": 14.0, "100 eV": 13.3, "200 eV": 10.2, "500 eV": 5.87, "1000 eV": 3.53}, "its_peak": {"eV": 63, "Å²": 14.1}, "BEB_rate_coefficient_for_Maxwellian_electrons_m³_per_s": {"kT = 2 eV": 1.4e-15, "kT = 3 eV": 7.5e-15, "kT = 5 eV": 3.4e-14, "kT = 10 eV": 1.3e-13}, "agreement": "Its first level, at 7.26 eV, is 4% above ωB97M-V's vertical ionisation energy. Its peak is 16% above that on Hartree–Fock's levels, and its rate at kT = 3 eV is 33% above theirs."}, "in_ωB97M-V": {"dipole_moment_D": 1.62, "mean_polarisability_Å³": 14.4}, "atoms_in_ωB97X-D3(BJ)_Å": "Mo 0.000 0.000 0.000; C 0.865 0.776 -2.847; C 0.699 1.389 -1.451; H -0.082 0.380 -3.228; H 1.581 -0.051 -2.841; H 1.225 1.507 -3.580; H -0.006 2.232 -1.487; H 1.656 1.801 -1.100", "run_times": ["ωB97X-D3(BJ) relaxations of a neutral species, with its vibrations, and its single points in four functionals and with spin–orbit coupling, and its ions at that structure, its Hartree–Fock orbitals and its dipole in small fields, in PySCF (8 atoms): 639 s on 4 vCPUs (Intel Xeon).", "ωB97X-D3(BJ) single points of a neutral and its cation, with the neutral's Hartree–Fock orbitals and G0W0 levels, in PySCF (8 atoms): 35 s on 4 vCPUs (Intel Xeon)."]}